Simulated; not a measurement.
{"formula": "Ba2LaTaO6", "space_group": "P2_1/c", "property": "Bader charges", "method": {"name": "r²SCAN, with Bader's analysis of the density", "program": "our DFT code", "known_error": "In our tests on over 100 crystals, our DFT code's and VASP's mean charges of an element differed by 0.01 e in the median, and by about 0.3 e at most, in perchlorates, where our DFT code's match a calculation with all the electrons."}, "notes": ["A Bader charge is not an oxidation state: in a salt it's usually smaller, and in an alloy it also counts how the atoms share the space.", "Our own script averages the atoms' charges, and gives any maximum of the density on a bond between two like atoms of a non-metal or metalloid to those atoms.", "The values leave out spin–orbit coupling.", "The remaining notes are on the crystal's structure and ground state.", "In a wide-gap oxide of Ti, V, Nb, Ta, Mo or W, the gap in r²SCAN is typically 0 to 15% below the measured edge of absorption, by our tests."], "values": {"mean_charges_e": {"Ba": 1.58, "La": 2.1, "Ta": 3.0, "O": -1.38}, "mean_basin_volumes_Å3": {"Ba": 23.7, "La": 17.8, "Ta": 9.0, "O": 14.6}}, "structure": {"cell": {"a": 6.165, "b": 6.097, "c": 10.537, "beta": 125.15}, "sites": [["Ba", "4e", 0.2585, 0.0067, 0.752], ["La", "2a", 0, 0, 0], ["Ta", "2d", 0.5, 0, 0.5], ["O", "4e", 0.2029, 0.0045, 0.2737], ["O", "4e", 0.3053, 0.7222, 0.0387], ["O", "4e", 0.3227, 0.2395, 0.5391]], "relaxed_in": "r²SCAN", "starting_structure": "a calculated one from the Materials Project"}, "ground_state": {"method": "r²SCAN", "program": "our DFT code", "energy_above_hull_meV_per_atom": 0, "magnetic_order": "none"}, "run_times": {"this_property": ["Our DFT code, r²SCAN single point with Bader charges (20 atoms, 108 k-points): 11 s on 16 vCPUs (AMD EPYC)."]}}